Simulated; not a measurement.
{"formula": "CsDyGeI6", "space_group": "P312", "property": "band gap under pressure", "method": {"name": "r²SCAN+rVV10, from cells of slightly less and more volume with the shape and atoms relaxed, at 0 K", "program": "our DFT code", "known_error": "In our tests of r²SCAN on nine mostly stiff crystals without moments, the gap's dE/d ln V was on average 1.0 eV from the measured one and its dE/dP 7 meV per GPa, though a soft crystal's error per GPa can be many times that; none of those tests used our PAW files with 4f in the core."}, "notes": ["The slopes leave out spin–orbit coupling, which can change them.", "The remaining notes are on the crystal's structure and ground state.", "Dy is calculated as trivalent, with its 4f electrons held in the core, so their moment and levels are left out. Its PAW file is pslibrary's, regenerated with an added f projector that was set by agreement with VASP.", "The gap in r²SCAN+rVV10 is usually too narrow, but the 4f levels that are left out, above all Pr's and Tb's, can really lie inside a wide gap, and make the real one narrower still.", "With spin–orbit coupling a gap in r²SCAN+rVV10 is usually too narrow, so it needn't be nearer the real one than the gap without.", "The ground state's values with spin–orbit coupling are our DFT code's without it, plus the changes that VASP finds in r²SCAN, since our DFT code can't add it with our PAW files that hold 4f electrons in the core."], "caution": "Some of these results are doubtful; see the notes after them.", "values": {"gap_slope_with_pressure_meV_per_GPa": null, "gap_slope_with_log_volume_eV": null, "least_direct_gap_slope_with_log_volume_eV": null, "hydrostatic_bulk_modulus_GPa": 8.6}, "structure": {"cell": {"a": 7.702, "c": 8.465}, "sites": [["Cs", "1a", 0, 0, 0], ["Dy", "1d", "1/3", "2/3", 0.5], ["Ge", "1f", "2/3", "1/3", 0.5], ["I", "6l", 0.3672, 0.0024, 0.2949]], "relaxed_in": "r²SCAN+rVV10", "starting_structure": "a calculated one from the Alexandria database"}, "ground_state": {"method": "r²SCAN+rVV10", "program": "our DFT code", "energy_above_hull_meV_per_atom": 47, "band_gap_eV": 3.3, "band_gap_with_spin_orbit_eV": 3.11, "magnetic_order_without_4f_moments": "none"}, "notes_on_the_results": {"notes": ["With 2% less and more volume (steps of 0.02 in ln V), and the shape and atoms relaxed, the pressure changes by +0.16 and −0.19 GPa, which is a bulk modulus of 8.6 GPa. Each 1% of volume changes a by −0.08% and c by 1.16%.", "The r²SCAN+rVV10 gap changes by −65 meV when squeezed and by +38 meV when stretched. Those make no single slope. The squeezed side alone gives a dE/d ln V of 3.27 eV and the stretched side 1.89, and neither counts as a result.", "The least direct gap changes by −77 meV when squeezed and by +64 meV when stretched. Those make no single slope. The squeezed side alone gives a dE/d ln V of 3.87 eV and the stretched side 3.21, and neither counts as a result.", "The remaining notes are on the crystal's structure and ground state.", "The ground state's band edges weren't searched for again with spin–orbit coupling, so its gap with that may be too wide."]}, "run_times": {"this_property": ["Our DFT code, r²SCAN+rVV10 relaxation in a fixed cell, 7 runs (9 atoms, 5×5×5 k-mesh): from 14 s (1 step) to 54 s (3 steps) on 16 vCPUs (AMD EPYC), summing to 3.8 min.", "Our DFT code, r²SCAN+rVV10 single point with band energies, 3 runs (9 atoms, 3×3×3 k-mesh): from 31 s (bands at 17 k-points) to 32 s (bands at 18 k-points) on 4 vCPUs (AMD EPYC), summing to 94 s.", "Together these used 67 vCPU-minutes."]}}